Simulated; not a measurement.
{"material": "amorphous Ti₅₆Zr₃₂Al₁₂", "nominal_atomic_percent": {"Al": 12.0, "Ti": 56.0, "Zr": 32.0}, "how_its_cells_were_made": "The learned potential PET-MAD-S 1.6 cooled 6 melts of about 100 atoms (starting temperature 1900 to 2200 K) at 24 to 190 K/ps, with its pressure corrected to DFT's, to 45% of their starting temperature, and then to 300 K in a few ps. VASP, in r²SCAN at one k-point, without spin, then relaxed each glass's atoms and volume at 0 K. So fast a quench leaves more disorder than a real glass has, and the composition may really crystallise or unmix.", "cell": "Number 2 of 6. One cell's values scatter about the glass's.", "atoms_in_the_cell": {"Al": 12, "Ti": 56, "Zr": 32}, "structure": {"method": "A learned potential's quench, relaxed in r²SCAN by VASP.", "cubic_cell_side_angstrom": 12.4, "positions_angstrom": {"Al": [[2.18, 9.65, 6.73], [5.58, 5.08, 4.81], [7.28, 10.22, 8.12], [10.07, 7.06, 10.4], [11.94, 11.74, 0.59], [4.9, 12.29, 0.41], [10.88, 0.23, 7.76], [9.53, 3.23, 1.15], [9.78, 7.77, 5.36], [5.46, 10.43, 4.4], [10.76, 3.19, 4.76], [6.2, 4.32, 12.31]], "Ti": [[9.78, 10.19, 6.83], [3.27, 6.06, 8.54], [8.4, 7.33, 8.01], [9.4, 2.52, 7.03], [1.62, 11.3, 11.18], [4.37, 5.02, 2.09], [2.16, 3.13, 2.18], [6.64, 0.16, 3.13], [12.19, 9.07, 10.81], [4.81, 10.6, 6.99], [2.14, 0.3, 1.18], [6.08, 5.94, 7.39], [3.91, 0.9, 2.79], [12.29, 2.6, 7.05], [11.13, 7.82, 7.81], [12.1, 9.37, 5.57], [7.22, 3.66, 8.24], [4.09, 2.59, 0.32], [9.65, 4.93, 8.76], [4.9, 0.69, 5.42], [0.86, 0.75, 9.06], [3.34, 3.11, 4.71], [11.25, 11.68, 10.4], [6.18, 7.02, 0.98], [6.04, 1.54, 10.96], [3.34, 1.05, 10.48], [8.52, 2.23, 3.57], [2.75, 1.49, 7.25], [7.01, 8.44, 6.06], [4.64, 3.55, 6.89], [10.08, 1.2, 11.77], [7.16, 5.86, 10.09], [1.65, 3.24, 9.26], [4.11, 7.73, 6.36], [3.04, 5.91, 4.62], [3.64, 10.57, 2.26], [5.7, 2.74, 3.34], [10.99, 2.52, 9.42], [11.04, 8.97, 2.98], [6.94, 2.59, 5.75], [1.93, 4.42, 6.79], [0.71, 11.94, 6.42], [1.67, 7.35, 11.77], [3.62, 7.73, 1.58], [0.76, 4.39, 4.31], [1.56, 6.2, 2.17], [10.22, 5.28, 3.0], [2.82, 11.38, 8.64], [11.41, 5.23, 6.58], [0.01, 10.15, 8.35], [7.05, 1.89, 1.08], [12.2, 4.31, 1.57], [1.24, 7.12, 6.71], [11.05, 4.32, 11.39], [12.19, 6.85, 4.29], [2.88, 11.51, 4.85]], "Zr": [[8.55, 7.56, 2.65], [0.34, 5.92, 9.36], [11.61, 1.75, 2.35], [8.79, 5.8, 0.19], [9.52, 9.74, 9.64], [8.4, 3.15, 10.74], [2.39, 8.53, 9.26], [1.94, 4.54, 11.97], [2.24, 8.65, 4.11], [3.89, 9.53, 11.94], [4.72, 3.82, 9.75], [9.82, 9.58, 0.4], [0.66, 1.82, 11.83], [8.53, 10.12, 4.05], [1.07, 9.3, 1.26], [8.46, 0.42, 9.09], [7.85, 11.71, 11.86], [6.43, 9.97, 1.53], [10.39, 0.28, 4.92], [8.49, 5.16, 5.56], [9.39, 12.23, 1.99], [5.46, 8.18, 8.82], [7.52, 12.08, 5.95], [7.25, 8.58, 11.25], [11.51, 6.97, 0.67], [1.17, 1.55, 4.6], [5.57, 7.65, 3.69], [7.39, 4.79, 2.58], [4.31, 6.34, 11.35], [0.36, 11.44, 3.34], [5.46, 11.17, 10.12], [5.66, 1.1, 8.14]]}}, "density": {"method": "The volume that VASP's r²SCAN gave after the learned potential's quench.", "known_error": "Against 31 measured amorphous metals it was 3% high on average, and its root-mean-square error in a change was 9%.", "g_per_cm3": 5.16}, "resistivity": {"method": "Calculated by the Kubo–Greenwood formula, in r²SCAN without spin, by our plane-wave PAW DFT code, at 500 eV on a shifted 3×3×3 mesh. The formula's delta function is broadened to a half-width of 0.1 eV at 1/e of its height. The conductivity is averaged over the axes. The structure is VASP's relaxed one, with no thermal motion, so the temperature enters only by the Fermi function. Spin–orbit coupling, localisation beyond the cell, and a real sample's impurities, voids and surfaces are left out.", "known_error": "It narrowly missed our bar on 93 measured amorphous metals with under 40% of Mn, Fe and Co. It was about 10% low on average, and the root-mean-square error of the logarithm was 26% (32% among films), against 53% for one constant. By a split made afterwards, the 71 that are based on transition metals give 21% against 28%, with 83% of clearly different pairs in the right order, where our bar is 85%. All ten that measure over 300 µΩ cm came out at 0.4 to 0.7 of that. Only one of the 93 held nitrogen, and none was a boride or phosphide of an early transition metal.", "cautions": ["Some of these results are doubtful; see the notes after them."], "at_300_k_microohm_cm": 184.0, "at_other_broadenings_microohm_cm": {"0.05 eV": 197.0, "0.2 eV": 171.0, "0.4 eV": 162.0}, "notes_on_the_results": {"cautions": ["In this cell, the program found no broadening at which the conductivity is level at 300 K.", "Among the checked alloys that were calculated at 100 to 200 µΩ cm, one constant did as well as this method (22%), so a small difference from another such alloy may not be real."]}}, "density_of_states": {"method": "Our sums over the same levels, in r²SCAN without spin, by our plane-wave PAW DFT code, each broadened by exp(−x²/s²) with s = 0.15 eV, and counting both spins.", "known_error": "It wasn't checked against measurements. A measured Sommerfeld coefficient is larger than the bare one, by the electrons' coupling to vibrations and spins.", "at_the_fermi_level_per_ev_and_atom": 1.1}, "run_times": ["r²SCAN ground state and Kubo–Greenwood sums in our DFT code (100 atoms): 294 s on 16 vCPUs (AMD EPYC)."]}